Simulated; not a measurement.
{"series": "A metal's adatom takes a ligand from the terrace and desorbs (the metal and its face: Ta on Ta(110); the element that it takes: Cl; the atoms of that element that it already has: 3; its other ligands, which are O atoms: 0)", "what_changes": "the atoms of that element on the cell's terrace", "about": "These values are gathered from the members' own records, and the series may have further members that aren't given here. A pair of members is compared in the methods that have both. The methods disagree on it if two put it in opposite orders, each by more than any stated margin, and it's otherwise too close to tell if one is within that margin. Signs are counted likewise. A percentage is null where the mean size is within the margin. Agreement between methods doesn't show that they're right.", "quantities": [{"quantity": "the barrier to the ligand's uptake, from the lowest earlier minimum, in eV", "methods_and_checks": ["Plane-wave PAW DFT on slabs in the DFT code, with no zero-point terms. A learned potential proposed the structures, r²SCAN+rVV10 converged them, and any other method is a single point on those. This sort of step hasn't been checked against measurements. In a related check of 14 measured bonds of H, O, Cl and I atoms to metals, r²SCAN+rVV10 overbound by a mean 12% (28% in the four with a halogen), where RPBE erred by 5%. RPBE has no dispersion term, so can put a state that dispersion binds, as it does a large adsorbed molecule, far too high. The methods' agreement is therefore also counted without it. Each member's path starts from just one arrangement. So a difference of several tenths of an eV, or as much as a barrier itself, may only reflect the side from which the ligand comes, or a missed path."], "members": [{"member": "1", "note": "Its own record lists a doubt. The barrier counts from before a move of 1.8 Å to the path's start, whose own saddle wasn't located. Its path ends 0.24 eV above the lowest adsorbed product found. ", "r²SCAN+rVV10": 0.8, "rev-vdW-DF2": 0.75, "RPBE": 0.63}, {"member": "4", "note": "Its own record lists a doubt. One of its adsorbed product's ligands still sits in a hollow of the terrace. Its path ends 0.31 eV above the lowest adsorbed product found.", "r²SCAN+rVV10": 0.82, "rev-vdW-DF2": 0.76, "RPBE": 0.64}, {"member": "6", "note": "Its own record lists a doubt. One of its adsorbed product's ligands still sits in a hollow of the terrace. The barrier's saddle is that of the approach across the terrace, with the new bond's atoms still 4.0 Å apart. The new bond forms over another saddle than the barrier's, which r²SCAN+rVV10 puts at +0.47 eV from the surface before the step.", "r²SCAN+rVV10": 0.55, "rev-vdW-DF2": 0.47, "RPBE": 0.48}], "agreement": {"margin": 0.03, "all methods but RPBE": {"on_each_member's_sign": {"agree": 3, "disagree": 0}, "on_each_pair's_order": {"agree": 2, "disagree": 0, "too_close_to_tell": 1}}, "all methods": {"on_each_member's_sign": {"agree": 3, "disagree": 0}, "on_each_pair's_order": {"agree": 2, "disagree": 0, "too_close_to_tell": 1}}, "rev-vdW-DF2 against r²SCAN+rVV10": {"on_each_member's_sign": {"agree": 3, "disagree": 0}, "on_each_pair's_order": {"agree": 2, "disagree": 0, "too_close_to_tell": 1}, "mean_difference": -0.0633, "mean_absolute_difference_as_percent_of_the_mean_size": 8.8, "mean_absolute_difference_in_changes_between_members_as_percent_of_their_mean_size": 11.1}, "RPBE against r²SCAN+rVV10": {"on_each_member's_sign": {"agree": 3, "disagree": 0}, "on_each_pair's_order": {"agree": 2, "disagree": 0, "too_close_to_tell": 1}, "mean_difference": -0.14, "mean_absolute_difference_as_percent_of_the_mean_size": 19.4, "mean_absolute_difference_in_changes_between_members_as_percent_of_their_mean_size": 40.7}}}, {"quantity": "the reaction energy of the ligand's uptake, to the lowest adsorbed product found, in eV", "methods_and_checks": ["Plane-wave PAW DFT on slabs in the DFT code, with no zero-point terms. A learned potential proposed the structures, r²SCAN+rVV10 converged them, and any other method is a single point on those. This sort of step hasn't been checked against measurements. In a related check of 14 measured bonds of H, O, Cl and I atoms to metals, r²SCAN+rVV10 overbound by a mean 12% (28% in the four with a halogen), where RPBE erred by 5%. RPBE has no dispersion term, so can put a state that dispersion binds, as it does a large adsorbed molecule, far too high. The methods' agreement is therefore also counted without it."], "members": [{"member": "1", "note": "Its own record lists a doubt. r²SCAN+rVV10 chose that product, and in RPBE the path's end is lower.", "r²SCAN+rVV10": 0.51, "rev-vdW-DF2": 0.57}, {"member": "4", "note": "Its own record lists a doubt. One of its adsorbed product's ligands still sits in a hollow of the terrace.", "r²SCAN+rVV10": 0.45, "rev-vdW-DF2": 0.35, "RPBE": 0.19}, {"member": "6", "note": "Its own record lists a doubt. One of its adsorbed product's ligands still sits in a hollow of the terrace.", "r²SCAN+rVV10": 0.34, "rev-vdW-DF2": 0.2, "RPBE": 0.04}]}, {"quantity": "the desorption energy of the lowest adsorbed product found, in eV", "methods_and_checks": ["Plane-wave PAW DFT on slabs in the DFT code, with no zero-point terms. A learned potential proposed the structures, r²SCAN+rVV10 converged them, and any other method is a single point on those. This sort of step hasn't been checked against measurements. In a related check of 14 measured bonds of H, O, Cl and I atoms to metals, r²SCAN+rVV10 overbound by a mean 12% (28% in the four with a halogen), where RPBE erred by 5%. RPBE has no dispersion term, so can put a state that dispersion binds, as it does a large adsorbed molecule, far too high. The methods' agreement is therefore also counted without it."], "members": [{"member": "1", "note": "Its own record lists a doubt. r²SCAN+rVV10 chose that product, and in RPBE the path's end is lower.", "r²SCAN+rVV10": 5.34, "rev-vdW-DF2": 4.62, "RPBE": 2.34}, {"member": "4", "note": "Its own record lists a doubt. One of its adsorbed product's ligands still sits in a hollow of the terrace.", "r²SCAN+rVV10": 4.99, "rev-vdW-DF2": 4.55, "RPBE": 2.49}, {"member": "6", "note": "Its own record lists a doubt. One of its adsorbed product's ligands still sits in a hollow of the terrace.", "r²SCAN+rVV10": 4.53, "rev-vdW-DF2": 4.15, "RPBE": 1.97}], "agreement": {"margin": 0.03, "all methods but RPBE": {"on_each_member's_sign": {"agree": 3, "disagree": 0}, "on_each_pair's_order": {"agree": 3, "disagree": 0}}, "all methods": {"on_each_member's_sign": {"agree": 3, "disagree": 0}, "on_each_pair's_order": {"agree": 2, "disagree": 1}}, "rev-vdW-DF2 against r²SCAN+rVV10": {"on_each_member's_sign": {"agree": 3, "disagree": 0}, "on_each_pair's_order": {"agree": 3, "disagree": 0}, "mean_difference": -0.513, "mean_absolute_difference_as_percent_of_the_mean_size": 10.4, "mean_absolute_difference_in_changes_between_members_as_percent_of_their_mean_size": 42.0}, "RPBE against r²SCAN+rVV10": {"on_each_member's_sign": {"agree": 3, "disagree": 0}, "on_each_pair's_order": {"agree": 2, "disagree": 1}, "mean_difference": -2.69, "mean_absolute_difference_as_percent_of_the_mean_size": 54.2, "mean_absolute_difference_in_changes_between_members_as_percent_of_their_mean_size": 61.7}}}, {"quantity": "the reaction energy, to the product in the gas, in eV", "methods_and_checks": ["Plane-wave PAW DFT on slabs in the DFT code, with no zero-point terms. A learned potential proposed the structures, r²SCAN+rVV10 converged them, and any other method is a single point on those. This sort of step hasn't been checked against measurements. In a related check of 14 measured bonds of H, O, Cl and I atoms to metals, r²SCAN+rVV10 overbound by a mean 12% (28% in the four with a halogen), where RPBE erred by 5%. RPBE has no dispersion term, so can put a state that dispersion binds, as it does a large adsorbed molecule, far too high. The methods' agreement is therefore also counted without it."], "members": [{"member": "1", "note": "Its own record lists a doubt.", "r²SCAN+rVV10": 5.85, "rev-vdW-DF2": 5.18, "RPBE": 3.11}, {"member": "4", "note": "Its own record lists a doubt. One of its adsorbed product's ligands still sits in a hollow of the terrace.", "r²SCAN+rVV10": 5.44, "rev-vdW-DF2": 4.9, "RPBE": 2.68}, {"member": "6", "note": "Its own record lists a doubt. One of its adsorbed product's ligands still sits in a hollow of the terrace.", "r²SCAN+rVV10": 4.87, "rev-vdW-DF2": 4.35, "RPBE": 2.01}], "agreement": {"margin": 0.03, "all methods but RPBE": {"on_each_member's_sign": {"agree": 3, "disagree": 0}, "on_each_pair's_order": {"agree": 3, "disagree": 0}}, "all methods": {"on_each_member's_sign": {"agree": 3, "disagree": 0}, "on_each_pair's_order": {"agree": 3, "disagree": 0}}, "rev-vdW-DF2 against r²SCAN+rVV10": {"on_each_member's_sign": {"agree": 3, "disagree": 0}, "on_each_pair's_order": {"agree": 3, "disagree": 0}, "mean_difference": -0.577, "mean_absolute_difference_as_percent_of_the_mean_size": 10.7, "mean_absolute_difference_in_changes_between_members_as_percent_of_their_mean_size": 15.3}, "RPBE against r²SCAN+rVV10": {"on_each_member's_sign": {"agree": 3, "disagree": 0}, "on_each_pair's_order": {"agree": 3, "disagree": 0}, "mean_difference": -2.79, "mean_absolute_difference_as_percent_of_the_mean_size": 51.7, "mean_absolute_difference_in_changes_between_members_as_percent_of_their_mean_size": 12.2}}}]}